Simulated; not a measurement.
{"film": "amorphous Si₄O₅N₂", "guest": "Cr", "method": "Plane-wave PAW DFT in our DFT code, at Γ, in fixed periodic cells with one added atom of the guest. Many starts were proposed by a learned potential, and r²SCAN found every structure here, with a cutoff of 330 eV, coarse grids and a held total spin. Energies are single points at those structures, with a free spin and the program's search for lower electronic states, in r²SCAN, r²SCAN+rVV10 and PBEsol at 570 eV, and in HSE06 and DD-PBE0 at 510 eV. (The cutoffs are smooth, and the program's warnings quote their upper ends, 10% higher.) Another method may prefer another site, spin or path than r²SCAN's. DD-PBE0 is PBE0 with 1/ε∞ of exact exchange, here 0.39. A full shell with a wide gap was tested for a magnetic state only in r²SCAN. There is no spin–orbit coupling, and no thermal or zero-point term. A cell's highest filled and lowest empty Kohn–Sham levels are given where they lie at the guest, shifted for its images, which can put them outside the gap.", "cells": "The film is modelled by 6 periodic cells, with no surface, which were chosen from 32 for a low energy, a wide gap and few dangling bonds. First learned NEP potentials quenched them from the melt at a median rate of about 4 K/ps and a chosen density, with springs against gas molecules, and the learned PET-MAD-S 1.6 annealed those. r²SCAN, in an earlier build of our DFT code, then aged each by keeping whichever of over 100 local disturbances lowered it, and r²SCAN+rVV10 relaxed it to zero stress. This record uses 2 of them.", "check_against_measurements": "We found no measured energy of solution or charge level to check these against. Ten ions' bonds in silica, two silicate glasses and As₂Se₃ were a mean of 3.7% from those in X-ray absorption, and mostly too long, which missed our mark of 3%. The measured ions have compensating charges nearby, which these lack, and six are in a glass of another composition.", "known_errors": "Cells scatter by a median 0.14 eV, and in 10 trials another seed's first search moved the stablest energy by a mean of 0.15 eV (each about 6% of a typical one), and at worst by 0.65 eV. In cells four times as large, 9 energies at charge +1 moved by a mean of 0.02 eV (about 1%), 16 at +2 by 0.10 eV (2%), and 10 at higher charges by 0.25 eV (5%), and at worst by 0.53 eV. About a tenth of charged sites have a potential that is centred away from the guest, and can be further off. VASP's r²SCAN, at the same structures, differed from 21 energies of solution by a mean of 0.04 eV (1.5%). A search twice as hard found a site over 0.1 eV lower for 16 of 81 charges, and ended that much higher for 3. Real films have rarer and deeper sites, and other defects, than a few small cells do, and their density may differ.", "film_alone": {"atoms_in_a_cell": {"N": 20, "O": 50, "Si": 40}, "density_g_per_cm3": 2.5, "r²SCAN_permittivity_at_Γ_as_a_median_of_three_cells": {"static": 4.71, "optical": 2.55}, "gap_at_Γ_eV": {"r²SCAN": 4.7, "r²SCAN+rVV10": 4.6, "PBEsol": 4.09, "HSE06": 5.65, "DD-PBE0": 7.7}}, "definitions": "An energy of solution is that of moving one atom from its own crystal (antiferromagnetic bcc Cr, relaxed in each semilocal method on a dense mesh), or from the vacuum, to the lowest site found in a cell. Any electrons go to or from the middle of that method's gap. A real contact sets another Fermi level, and each eV higher adds the charge × 1 eV, so a negative energy needn't mean that the metal dissolves. A charge is the whole cell's, and needn't be the guest's oxidation state. Its images are corrected by Kumagai and Oba's scheme. Charges from 0 to +3 were tried. A learned potential relaxed over 100 starts in a cell, in its voids and its bonds, and at each charge r²SCAN relaxed the lowest few and some others. The guest replaces no atom, so a slow reaction with the film could end lower. A charge has values only if r²SCAN leaves no loose electron, hole or spin in the film in at least half of the cells, though the film's own bonds may take up or give a pair of electrons. A level under 0 or over the gap lies in a band. Two of the film's atoms count as bonded up to 0.33 Å over their covalent radii's sum, unless both are Si, Ge, B or P and they share two or more N, O or C neighbours. A bond is listed as broken or made only if their distance also changes by over 0.5 Å, and a metal's contacts with metals, Si or Ge aren't listed.", "stablest_charge_at_mid-gap": {"r²SCAN": "0", "r²SCAN+rVV10": "0", "PBEsol": "0", "HSE06": "0", "DD-PBE0": "0"}, "its_mean_energy_of_solution_eV": {"from_its_crystal": {"r²SCAN": 1.07, "r²SCAN+rVV10": 1.02, "PBEsol": 2.02}, "from_the_free_atom": {"r²SCAN": -2.42, "r²SCAN+rVV10": -2.73, "PBEsol": -2.73, "HSE06": -2.07, "DD-PBE0": -1.99}}, "references'_moments_μB": {"the_free_atom": 6.0, "an_atom_of_its_crystal": {"r²SCAN": 2.4, "r²SCAN+rVV10": 2.4, "PBEsol": 0.0}}, "mean_charge_levels_over_the_valence_edge_eV": {"r²SCAN": {"+3/+2": -0.74, "+2/+1": 1.25, "+1/0": 1.95}, "r²SCAN+rVV10": {"+3/+2": -0.73, "+2/+1": 1.26, "+1/0": 1.96}, "PBEsol": {"+3/+2": -0.58, "+2/+1": 0.96, "+1/0": 1.74}, "HSE06": {"+3/+2": -0.43, "+2/+1": 2.03, "+1/0": 2.59}, "DD-PBE0": {"+3/+2": 0.42, "+2/+1": 3.26, "+1/0": 3.77}}, "methods_agree_on": {"the_stablest_charge": true, "the_sign_from_its_crystal": true, "the_sign_from_the_free_atom": true}, "by_charge": {"0": {"mean_from_its_crystal_eV": {"r²SCAN": 1.07, "r²SCAN+rVV10": 1.02, "PBEsol": 2.02}, "mean_from_the_free_atom_eV": {"r²SCAN": -2.42, "r²SCAN+rVV10": -2.73, "PBEsol": -2.73, "HSE06": -2.07, "DD-PBE0": -1.99}, "r²SCAN_lowest_sites": {"cell 1": {"from_its_crystal_eV": 1.64, "film's_bonds_changed": {"broken": {"Si–N": 1}}, "neighbours_Å": "N 1.97, Si 2.38, N 2.43", "guest's_Bader_charge_e": 0.96, "cell's_moment_μB": 4.0, "guest's_Hirshfeld_moment_μB": 3.88, "highest_filled_level": {"over_the_film's_valence_edge_eV": 1.86, "share_on_the_guest": 0.75}, "lowest_empty_level": {"over_the_film's_valence_edge_eV": 4.61, "share_on_the_guest": 0.51}, "atoms_within_3.6_Å_of_the_guest_xyz": "N -0.75 0.41 1.77; Si -1.70 -1.66 0.22; N 0.15 -0.61 -2.35; Si -2.45 0.25 1.93; O -2.99 -0.68 0.69; Si -0.59 0.76 -3.22; O 2.81 -1.10 -1.49; N -1.95 -2.41 -1.33; Si -0.73 -2.18 -2.48; N -1.06 2.21 -2.33; Si 1.64 -1.62 -2.49; Si -0.70 -0.09 3.41"}, "cell 2": {"from_its_crystal_eV": 0.5, "film's_bonds_changed": {"broken": {"Si–N": 1}}, "neighbours_Å": "N 2.03, O 2.33, Si 2.44, O 2.60", "guest's_Bader_charge_e": 1.05, "cell's_moment_μB": 4.0, "guest's_Hirshfeld_moment_μB": 3.84, "highest_filled_level": {"over_the_film's_valence_edge_eV": 1.26, "share_on_the_guest": 0.75}, "lowest_empty_level": {"over_the_film's_valence_edge_eV": 3.87, "share_on_the_guest": 0.56}, "atoms_within_3.6_Å_of_the_guest_xyz": "N -1.72 0.74 -0.80; O 2.01 -0.53 1.06; Si 0.81 2.21 0.64; O -0.91 -2.36 0.56; O 1.87 -1.87 -0.99; Si -2.91 -0.47 -0.72; O 1.39 1.78 2.13; O -3.05 -0.95 0.85; Si -1.82 2.02 -1.90; Si 2.34 0.51 2.34; Si 2.98 -1.58 0.17; O 2.01 2.85 -0.25; Si -0.25 -2.90 2.01; N 0.18 -1.65 -3.13; O -0.40 2.30 -2.69"}}}, "+1": {"mean_from_its_crystal_eV": {"r²SCAN": 1.46, "r²SCAN+rVV10": 1.36, "PBEsol": 2.32}, "mean_from_the_free_atom_eV": {"r²SCAN": -2.03, "r²SCAN+rVV10": -2.39, "PBEsol": -2.43, "HSE06": -1.83, "DD-PBE0": -1.91}, "r²SCAN_lowest_sites": {"cell 1": {"from_its_crystal_eV": 1.6, "charge_correction_in_that_eV": 0.36, "film's_bonds_changed": "none", "neighbours_Å": "N 2.14, N 2.31, O 2.50", "guest's_Bader_charge_e": 0.89, "cell's_moment_μB": 5.0, "guest's_Hirshfeld_moment_μB": 4.52, "highest_filled_level": {"over_the_film's_valence_edge_eV": 1.98, "share_on_the_guest": 0.81}, "atoms_within_3.6_Å_of_the_guest_xyz": "N -0.63 -1.49 1.40; N -0.45 1.10 -1.98; O -2.03 1.45 0.04; N 0.67 -1.77 -2.15; Si -0.02 -0.39 -2.90; Si -2.15 1.37 -1.59; O 0.60 0.01 3.07; Si -1.45 -2.84 0.63; Si -2.28 -1.14 2.13; Si -0.12 -1.43 3.09"}, "cell 2": {"from_its_crystal_eV": 1.32, "charge_correction_in_that_eV": 0.33, "film's_bonds_changed": {"broken": {"Si–N": 3, "Si–O": 1}, "made": {"Si–N": 1, "Si–O": 2}}, "neighbours_Å": "N 1.93, O 2.05, N 2.07, Si 2.32", "guest's_Bader_charge_e": 1.33, "cell's_moment_μB": 3.0, "guest's_Hirshfeld_moment_μB": 3.04, "highest_filled_level": {"over_the_film's_valence_edge_eV": 0.13, "share_on_the_guest": 0.53}, "lowest_empty_level": {"over_the_film's_valence_edge_eV": 1.43, "share_on_the_guest": 0.73}, "atoms_within_3.6_Å_of_the_guest_xyz": "N 1.29 -1.43 -0.21; O 0.16 0.86 1.85; N -1.74 1.04 -0.41; Si 1.71 1.13 1.08; Si -2.35 1.07 -1.97; Si 2.20 -1.81 -1.64; Si -2.89 1.41 0.81; Si -0.91 1.12 3.07; O 2.69 0.30 2.07; N 0.40 2.90 -1.81; O 1.33 0.82 -3.15; Si 2.14 -2.74 0.58"}}}, "+2": {"mean_from_its_crystal_eV": {"r²SCAN": 2.56, "r²SCAN+rVV10": 2.41, "PBEsol": 3.41}, "mean_from_the_free_atom_eV": {"r²SCAN": -0.93, "r²SCAN+rVV10": -1.34, "PBEsol": -1.34, "HSE06": -1.03, "DD-PBE0": -1.32}, "r²SCAN_lowest_sites": {"cell 1": {"from_its_crystal_eV": 2.27, "charge_correction_in_that_eV": 1.27, "film's_bonds_changed": {"broken": {"Si–N": 1}, "made": {"Si–O": 1}}, "neighbours_Å": "N 2.00, N 2.22, O 2.28, N 2.43", "guest's_Bader_charge_e": 1.4, "cell's_moment_μB": 4.0, "guest's_Hirshfeld_moment_μB": 3.76, "highest_filled_level": {"over_the_film's_valence_edge_eV": -0.63, "share_on_the_guest": 0.54}, "lowest_empty_level": {"over_the_film's_valence_edge_eV": 1.31, "share_on_the_guest": 0.73}, "atoms_within_3.6_Å_of_the_guest_xyz": "N -0.18 -1.38 1.43; N -0.30 1.30 -1.77; O -1.76 1.41 0.31; N 0.76 -1.43 -1.81; Si 0.10 -0.14 -2.78; Si -2.00 1.56 -1.35; Si -1.24 -2.59 0.91; O 0.54 0.36 3.22; Si -0.03 -1.15 3.13; O -2.92 0.27 -1.72; N -1.26 -3.11 -0.73; Si -0.05 -3.01 -1.92; O -2.73 -1.94 1.28"}, "cell 2": {"from_its_crystal_eV": 2.85, "charge_correction_in_that_eV": 1.34, "film's_bonds_changed": {"broken": {"Si–N": 2, "Si–O": 1}, "made": {"Si–N": 1, "Si–O": 2}}, "neighbours_Å": "N 1.97, O 2.04, N 2.13", "guest's_Bader_charge_e": 1.4, "cell's_moment_μB": 4.0, "guest's_Hirshfeld_moment_μB": 3.73, "highest_filled_level": {"over_the_film's_valence_edge_eV": -1.19, "share_on_the_guest": 0.45}, "lowest_empty_level": {"over_the_film's_valence_edge_eV": 0.22, "share_on_the_guest": 0.75}, "atoms_within_3.6_Å_of_the_guest_xyz": "N -1.46 1.27 -0.37; O 0.59 0.90 1.74; N 2.03 -0.63 0.18; Si 2.24 0.92 1.22; Si -1.99 1.36 -1.95; Si -2.53 1.64 0.90; Si 2.70 -1.28 -1.40; O -0.70 -1.37 -2.95; Si -0.43 1.27 3.05; O 1.71 -1.67 -2.61; N 0.76 3.09 -1.67"}}}, "+3": {"mean_from_its_crystal_eV": {"r²SCAN": 5.65, "r²SCAN+rVV10": 5.44, "PBEsol": 6.03}, "mean_from_the_free_atom_eV": {"r²SCAN": 2.16, "r²SCAN+rVV10": 1.69, "PBEsol": 1.28, "HSE06": 2.22, "DD-PBE0": 2.11}, "r²SCAN_lowest_sites": {"cell 1": {"from_its_crystal_eV": 5.73, "charge_correction_in_that_eV": 2.85, "film's_bonds_changed": {"broken": {"Si–N": 1}, "made": {"Si–O": 1}}, "neighbours_Å": "N 1.88, N 2.20, N 2.22, O 2.52", "guest's_Bader_charge_e": 1.59, "cell's_moment_μB": 3.0, "guest's_Hirshfeld_moment_μB": 3.35, "lowest_empty_level": {"over_the_film's_valence_edge_eV": -1.49, "share_on_the_guest": 0.44}, "atoms_within_3.6_Å_of_the_guest_xyz": "N -0.33 -1.21 1.40; N 0.55 -1.27 -1.71; N -0.46 1.39 -1.67; O -1.95 1.55 0.40; Si -0.11 0.00 -2.75; Si -1.45 -2.48 0.92; Si -2.17 1.67 -1.26; O 0.38 0.51 3.25; Si -0.23 -0.98 3.21; N -1.46 -2.98 -0.71; Si -0.23 -2.89 -1.88; O -3.07 0.37 -1.65; O -2.85 -1.70 1.31"}, "cell 2": {"from_its_crystal_eV": 5.57, "charge_correction_in_that_eV": 2.86, "film's_bonds_changed": {"broken": {"Si–N": 2, "Si–O": 1}, "made": {"Si–O": 2}}, "neighbours_Å": "N 1.82, N 1.87, N 2.03, O 2.35", "guest's_Bader_charge_e": 1.59, "cell's_moment_μB": 3.0, "guest's_Hirshfeld_moment_μB": 2.92, "lowest_empty_level": {"over_the_film's_valence_edge_eV": -0.92, "share_on_the_guest": 0.55}, "atoms_within_3.6_Å_of_the_guest_xyz": "N -1.81 0.17 0.05; N 1.49 -1.10 0.20; N 0.47 1.63 -1.12; O 0.40 -0.09 2.31; Si 1.95 -0.23 1.66; Si -2.37 0.13 -1.56; Si 1.81 2.29 -0.10; O -1.19 0.45 -2.63; Si 0.38 0.96 -2.75; O 1.57 -0.13 -2.66; N 2.51 1.42 1.26; Si -2.86 0.42 1.41; Si 2.23 -2.25 -0.89; Si -0.36 3.21 -0.98"}}}}, "doubts": ["Some of these results are doubtful; see the notes after them."], "notes_on_the_results": {"doubts": ["No lower charge than the stablest was tried."]}, "run_times": ["the guest's starting places, by geometry alone, 2 runs: 12 to 17 s each on 4 vCPUs (AMD EPYC 9755).", "relaxations with a learned potential, and not DFT, 16 runs (111 atoms): 6 to 23 s each on one shared H100.", "relaxations at each charge, in r²SCAN at the searches' cutoff, in our DFT code, 2 runs (111 atoms): 239 to 240 s each on one H100.", "single points in r²SCAN, then r²SCAN+rVV10, then PBEsol, with the search for lower states, in our DFT code, 10 runs (110 to 111 atoms): 59 to 661 s each on 8 vCPUs (AMD EPYC, AMD EPYC 9755).", "single points in HSE06, then DD-PBE0, with the search for lower states, in our DFT code, 2 runs (110 atoms): 13 s each on one H200.", "single points in HSE06, then DD-PBE0, with the search for lower states, in our DFT code, 8 runs (111 atoms): 28 to 44 s each on one H100.", "relaxations of the film with the guest taken out, in r²SCAN at the searches' cutoff, in our DFT code, 2 runs (110 atoms): 306 to 562 s each on 4 vCPUs (AMD EPYC 9755).", "single points in r²SCAN, with the search for lower states, in our DFT code (110 atoms): 224 s on 8 vCPUs (AMD EPYC 9755).", "the free atom in r²SCAN, in our DFT code (1 atoms): 26 s on 8 vCPUs (AMD EPYC).", "the free atom in r²SCAN+rVV10, in our DFT code (1 atoms): 35 s on 8 vCPUs (AMD EPYC).", "the free atom in PBEsol, in our DFT code (1 atoms): 19 s on 8 vCPUs (AMD EPYC).", "the free atom in HSE06, in our DFT code (1 atoms): 29 s on 8 vCPUs (AMD EPYC).", "the free atom in DD-PBE0, in our DFT code (1 atoms): 64 s on 8 vCPUs (AMD EPYC 9755).", "the guest's own crystal, relaxed in r²SCAN, in our DFT code (2 atoms): 11 s on 8 vCPUs (AMD EPYC).", "the guest's own crystal, relaxed in r²SCAN+rVV10, in our DFT code (2 atoms): 11 s on 8 vCPUs (AMD EPYC).", "the guest's own crystal, relaxed in PBEsol, in our DFT code (2 atoms): 16 s on 8 vCPUs (AMD EPYC)."]}